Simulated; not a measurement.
{"formula": "Nb6Mo2Ga", "space_group": "P-3m1", "property": "optical response and colour of a metal", "method": {"name": "r²SCAN", "program": "dft", "known_error": "In our tests on 21 metals, its reflectance near 633 nm missed the measured one by 4 percentage points in the median, but by 19 to 28 in copper, TiN and AuAl₂, and in an earlier test by 38 in VN."}, "notes": ["The spectrum is that of independent particles, without local fields or spin–orbit coupling. The free electrons' damping isn't calculated, but taken as 0.1 eV. The transitions between bands are smeared by 0.1 eV, and their lifetimes, which would smooth peaks and dips, are left out.", "A reflectance is a flat surface's at normal incidence, and the colour is that of its mirror reflection in daylight. They and ε are means over polarisations. The film is free-standing and has that mean ε, and the sunlight is AM1.5G. The sphere is far smaller than the wavelength, and a value for a range is a mean over photon energy. The dip is the lowest clear local minimum from 390 to 750 nm, and its place is only rough.", "The lowest plasmon is taken as the first energy at which ε₁ rises through zero with an ε₂ under 2, or under 5 if that zero is sharp. The strongest peak of energy loss can lie far higher. Over 8 eV ε₁ often grazes zero, so the plasmon can be many eV wide, and another zero could have counted. Its energy hasn't been tested against measurement."], "values": {"unscreened_plasma_energy_of_free_electrons_eV": 3.59, "least_unscreened_plasma_energy_over_polarisations_eV": 3.5, "polarisation_of_plasmon_and_onset": "none, as they are those of the mean ε", "lowest_plasmon_eV": 21.31, "interband_onset_eV": null, "reflectance_percent": {"450 nm": 54, "550 nm": 59, "633 nm": 64, "650 nm": 65}, "permittivity_at_633_nm": {"ε1": -6.8, "ε2": 29}, "dip_in_reflectance": {"wavelength_nm": 470, "reflectance_percent": 54}, "interband_ε2": {"0.5 eV": 122, "0.75 eV": 86, "1 eV": 71, "1.25 eV": 62, "1.5 eV": 46, "2 eV": 28, "3 eV": 23, "5 eV": 14}, "plasmonic_quality_−ε1/ε2_at_633_nm": 0.23, "colour_CIELAB": {"L*": 82, "a*": 2, "b*": 5, "C*": 5}, "sunlight_absorbed_by_an_opaque_piece_percent": 34, "daylight_through_a_10_nm_film_percent": 17, "width_of_hyperbolic_range_eV": 0.0, "absorption_of_a_small_sphere_in_water_um2_per_um3": {"400 to 700 nm": 11, "700 to 1350 nm": 2.8}, "mean_interband_ε2_from_800_to_2500_nm": 75}, "structure": {"cell": {"a": 4.565, "c": 8.526}, "sites": [["Nb", "2c", 0, 0, 0.3253], ["Nb", "2d", "1/3", "2/3", 0.1154], ["Nb", "2d", "1/3", "2/3", 0.4496], ["Mo", "2d", "1/3", "2/3", 0.7882], ["Ga", "1a", 0, 0, 0]], "relaxed_in": "r²SCAN", "starting_structure": "a calculated one from the Alexandria database"}, "ground_state": {"method": "r²SCAN", "program": "dft", "energy_above_hull_meV_per_atom": 61, "magnetic_order": "none"}, "notes_on_the_results": {"notes": ["The free electrons' plasma energy is 3.59 eV (3.5 across c and 3.8 along c). The mean ε₁ first rises through zero at 0.32 eV, but with an ε₂ of 154 that is too damped to count as a plasmon. The lowest zero that is sharp, or has little loss, is the plasmon at 21.31 eV.", "The mean ε₂ of the transitions between bands is already over 1 at 0.3 eV, the lowest energy that is looked at, so no onset is given. A clear window, in which it stays under 1 just above the plasmon, is looked for only where the plasmon lies under 5 eV.", "The absorption of a small sphere of it in water has no strong, clear peak between 0.5 and 5 eV, but rises to 36 μm² per μm³ by 5 eV. The sphere's plasmon needs ε₁ near −3.5 and a small ε₂.", "From 0.62 eV to 1.26 eV, ε₁ is negative for one polarisation and positive for another, and that is the widest of several such stretches. But to count as hyperbolic it has to be larger in size than ε₂ in both, and no such range is 0.05 eV wide. Within that stretch it comes nearest at 0.84 eV, where ε is 13 + 77i across c and −24 + 83i along c."]}, "run_times": {"this_property": ["r²SCAN single point with independent-particle optics (9 atoms, 450 k-points, 147 bands, k·p interpolation between the k-points): 86 s on 4 vCPUs (AMD EPYC)."]}}